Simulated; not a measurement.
{"material": "amorphous SiO₂/largely crystalline HfO₂ with an oxide layer of 75% Sr and 25% La", "family": "dipole layers between amorphous silica and largely crystalline hafnia", "design": {"dopant": "La", "codopant": "Sr", "share": 75}, "added_cations_1e14_per_cm2": {"La": 1.81, "Sr": 5.44}, "method": "Learned potentials made this structure. NEP89 quenched the two films, and PET-MAD relaxed them, and then, with every mass set to 25 u, melted the middle of the stack at 5000 K, held it at 3200 K for 4.5 ps, cooled it to 1400 K in 9 ps and then to 100 K, and relaxed it. r²SCAN at 500 eV (PAW, Γ point, dipole correction) then relaxed it for up to 12 steps, towards 0.12 eV/Å. Atoms tagged 0 stayed where the potentials put them, and those tagged 2 moved as one body. The undoped stacks' and crystalline oxides' values were calculated beforehand in the DFT code, with the same PAW files. A threshold shift is the vacuum step of a blank, which is the same stack with a layer of HfO₂, less this stack's.", "check_against_measurements": "This method missed its check: for six elements, differences between mean shifts were 0.32 V off, where 0.25 was allowed and predicting no change gives 0.44. That supports a large change's direction, and not its size. The other quantities are unchecked. Measured with Sr alone, in other stacks: the most negative of five caps of unknown dose (Kirsch et al., Applied Physics Letters, 2008), whose shifts were 0.25 to 0.6 V in size (Sivasubramani et al., VLSI Symposium 2007).", "limits": "There is no silicon channel, gate metal or fixed charge, and the layer was put at the interface by hand. The potentials have no explicit long-range electrostatics. PET-MAD's energies favour large dipoles more than r²SCAN's do, so it probably exaggerates differences between layers. The slab's free faces can set its gap. The melt's height is fixed by an assumed volume for each oxide, which the added thickness mostly repeats.", "note": "This is one small glass. Its step scatters from glass to glass by 0.6 to 1.2 V, depending on the layer, so only the mean of many is a prediction. A state's shares are as the DFT code divides it among the atoms, and another division would give other shares.", "zero_of_the_shifts": "The blank only adds HfO₂ to HfO₂, which should shift nothing, yet its vacuum step lies 0.26 ± 0.05 V from that of the stack with no layer, for an unknown cause. So the zero of these shifts is unsure by about that much, and those from the blank were mostly more negative than the measured ones.", "threshold_shift_of_all_cells_V": {"mean": -1.017, "standard_error": 0.077, "cells": 128, "mean_from_the_stack_with_no_layer": -0.752}, "r2SCAN": {"vacuum_step_hafnia_less_silica_eV": 0.436, "slab_gap_eV": 3.607, "highest_filled_state_shares": {"O": 0.95, "Si": 0.0, "Hf": 0.04, "Sr": 0.0, "La": 0.0}, "lowest_empty_state_shares": {"O": 0.7, "Si": 0.23, "Hf": 0.01, "Sr": 0.04, "La": 0.01}, "threshold_shift_V": -2.131, "largest_force_left_eV_per_angstrom": 0.17, "dopants": {"La": {"effective_coordination_number": 5.98, "oxygen_bond_angstrom": 2.446, "share_of_its_oxygens_on_Si": 0.46, "share_of_its_oxygens_on_Hf": 0.69}, "Sr": {"effective_coordination_number": 5.31, "oxygen_bond_angstrom": 2.504, "share_of_its_oxygens_on_Si": 0.62, "share_of_its_oxygens_on_Hf": 0.46}}, "Si_O_Si_bridges": 42, "oxygens_on_one_Si": 12, "O_O_bonds": 0}, "structure_from_the_learned_potentials": {"cell_angstrom": [10.5, 10.5, 29.0], "elements": "O O O O O Si Si O O O O O O O Si O O Si O O O Si Si Si Si O O Si O O O Si O Si O O O O O O O Si O O O Si O Si O O Si Si O O Si O Si O O Si Si O O O Si O Si O O Si O Si O O O O Hf Hf O Hf Hf O O O O O O O O Hf O O Hf Hf O Hf O Hf Hf O O O Hf O Hf Hf O Hf O Hf O O O O Hf O Hf Hf O Hf O Hf O Hf O O O O O O O O O O O O O O O Hf Hf Hf O O Sr O O O O O O La La Sr O Sr Sr O O Sr Sr", "tags": "00010000110000011110000101110100111110010010011010111110110100111001111021121221221111122221212221111121122211212212122211121112221211222121211211111111111111111", "positions_angstrom": [[8.595, 2.858, 5.136], [7.49, 2.323, 7.446], [4.572, 2.184, 7.73], [4.677, 5.903, 12.299], [8.938, 7.068, 8.387], [7.246, 3.088, 6.037], [4.482, 1.883, 6.141], [7.182, 4.684, 6.319], [6.955, 3.387, 11.669], [3.634, 10.132, 10.334], [0.291, 10.341, 7.8], [3.583, 8.041, 5.684], [9.866, 8.601, 6.094], [5.073, 6.066, 6.248], [10.054, 2.414, 5.738], [0.233, 2.043, 16.087], [8.393, 3.475, 15.47], [4.643, 3.126, 9.094], [4.485, 2.074, 10.367], [5.875, 2.416, 5.457], [7.478, 7.368, 6.285], [3.532, 6.531, 6.288], [8.811, 2.454, 8.368], [4.255, 7.245, 11.591], [6.568, 6.095, 6.822], [8.655, 3.634, 9.446], [1.676, 8.451, 9.782], [4.973, 0.967, 14.214], [2.935, 6.519, 7.808], [3.561, 4.35, 9.449], [10.207, 0.818, 5.4], [3.209, 9.513, 6.271], [10.47, 7.469, 11.617], [9.758, 9.0, 11.778], [4.165, 0.887, 12.633], [6.211, 10.474, 14.254], [8.996, 1.142, 9.271], [2.65, 5.409, 5.474], [6.499, 6.269, 8.443], [6.075, 3.827, 9.269], [4.184, 0.282, 5.896], [2.167, 3.931, 6.015], [1.427, 5.862, 9.938], [8.343, 9.506, 7.913], [10.048, 2.59, 7.348], [7.647, 6.821, 9.419], [5.489, 2.496, 14.26], [9.527, 10.202, 8.81], [7.746, 5.684, 10.551], [0.786, 3.398, 5.312], [1.902, 4.23, 15.296], [1.379, 7.257, 10.825], [9.794, 9.51, 10.24], [4.143, 7.63, 9.976], [9.891, 2.976, 15.064], [2.064, 4.099, 7.649], [3.198, 8.872, 9.414], [2.584, 7.364, 11.969], [1.741, 9.798, 5.676], [7.333, 4.096, 10.314], [8.673, 8.107, 7.118], [3.147, 9.31, 7.874], [2.546, 5.698, 15.121], [5.394, 8.326, 12.148], [6.708, 9.003, 11.438], [3.262, 2.797, 5.61], [2.335, 5.307, 8.72], [7.115, 8.193, 10.099], [6.192, 0.044, 11.1], [4.642, 0.618, 11.098], [9.902, 2.135, 13.694], [0.245, 10.005, 6.21], [3.926, 2.749, 23.798], [4.977, 2.642, 20.05], [7.778, 2.734, 19.657], [1.485, 2.748, 23.858], [8.795, 0.994, 19.733], [2.634, 4.498, 23.433], [9.134, 7.997, 21.844], [3.25, 9.698, 16.516], [0.046, 6.247, 22.334], [9.175, 9.753, 23.794], [5.09, 6.313, 20.19], [2.494, 9.792, 20.123], [7.744, 9.726, 20.11], [4.964, 4.737, 18.103], [2.642, 6.172, 19.56], [9.174, 2.752, 23.796], [6.733, 2.75, 23.851], [2.633, 0.998, 23.432], [6.414, 1.0, 22.033], [1.321, 9.765, 15.87], [7.88, 4.499, 23.425], [3.782, 4.52, 19.717], [1.484, 9.746, 23.857], [0.047, 2.749, 22.328], [9.137, 1.006, 21.84], [1.004, 9.806, 18.722], [3.617, 1.017, 19.645], [5.014, 9.754, 20.23], [10.105, 4.381, 17.907], [10.185, 0.864, 18.289], [2.633, 7.996, 23.434], [5.022, 8.014, 18.165], [0.905, 2.614, 18.117], [5.295, 6.25, 22.324], [6.41, 4.5, 22.034], [7.881, 7.999, 23.426], [9.801, 6.892, 15.867], [8.682, 5.322, 16.328], [3.886, 1.0, 21.846], [6.894, 6.209, 16.21], [6.734, 6.25, 23.85], [3.927, 9.752, 23.804], [8.952, 7.94, 19.767], [3.885, 8.004, 21.847], [3.629, 7.962, 19.715], [7.883, 1.0, 23.424], [1.162, 0.999, 22.042], [0.049, 9.747, 22.327], [10.226, 6.234, 20.152], [8.996, 4.507, 19.68], [2.22, 0.859, 18.036], [5.296, 2.749, 22.325], [7.665, 4.706, 18.028], [7.726, 6.263, 19.903], [7.57, 8.1, 18.11], [1.16, 4.5, 22.047], [1.486, 6.247, 23.864], [3.929, 6.25, 23.8], [10.224, 8.306, 18.213], [6.734, 9.75, 23.852], [3.605, 8.348, 15.228], [3.68, 0.7, 15.174], [9.131, 4.506, 21.841], [3.882, 4.504, 21.844], [9.175, 6.249, 23.805], [10.256, 9.744, 20.298], [1.162, 7.994, 22.045], [6.308, 9.654, 18.676], [5.295, 9.751, 22.328], [6.338, 6.319, 18.408], [4.75, 0.442, 17.969], [6.411, 8.001, 22.035], [7.638, 1.667, 13.091], [8.148, 9.069, 12.246], [10.32, 2.791, 20.077], [2.505, 2.933, 19.444], [0.215, 4.416, 15.036], [2.457, 8.457, 18.013], [7.502, 0.627, 17.956], [1.44, 0.935, 14.174], [6.306, 2.696, 17.851], [1.31, 7.634, 14.354], [2.379, 3.164, 14.171], [4.892, 6.479, 14.889], [8.99, 9.149, 16.349], [0.123, 9.696, 12.924], [2.071, 3.827, 16.874], [1.16, 6.321, 17.711], [4.316, 3.597, 12.498]]}, "structure_after_r2SCAN": {"cell_angstrom": [10.5, 10.5, 29.0], "elements": "O O O O O Si Si O O O O O O O Si O O Si O O O Si Si Si Si O O Si O O O Si O Si O O O O O O O Si O O O Si O Si O O Si Si O O Si O Si O O Si Si O O O Si O Si O O Si O Si O O O O Hf Hf O Hf Hf O O O O O O O O Hf O O Hf Hf O Hf O Hf Hf O O O Hf O Hf Hf O Hf O Hf O O O O Hf O Hf Hf O Hf O Hf O Hf O O O O O O O O O O O O O O O Hf Hf Hf O O Sr O O O O O O La La Sr O Sr Sr O O Sr Sr", "tags": "00010000110000011110000101110100111110010010011010111110110100111001111021121221221111122221212221111121122211212212122211121112221211222121211211111111111111111", "positions_angstrom": [[8.595, 2.858, 5.136], [7.49, 2.323, 7.446], [4.572, 2.184, 7.73], [4.895, 5.822, 11.886], [8.938, 7.068, 8.387], [7.246, 3.088, 6.037], [4.482, 1.883, 6.141], [7.182, 4.684, 6.319], [7.013, 3.327, 11.646], [3.68, 10.194, 10.342], [0.291, 10.341, 7.8], [3.583, 8.041, 5.684], [9.866, 8.601, 6.094], [5.073, 6.066, 6.248], [10.054, 2.414, 5.738], [0.292, 2.358, 15.538], [8.694, 3.78, 14.557], [4.659, 3.154, 9.093], [4.549, 2.106, 10.354], [5.875, 2.416, 5.457], [7.478, 7.368, 6.285], [3.532, 6.531, 6.288], [8.811, 2.454, 8.368], [4.341, 7.182, 11.366], [6.568, 6.095, 6.822], [8.669, 3.645, 9.423], [1.715, 8.495, 9.799], [5.233, 0.822, 14.189], [2.935, 6.519, 7.808], [3.579, 4.376, 9.412], [10.207, 0.818, 5.4], [3.209, 9.513, 6.271], [10.532, 7.446, 11.588], [9.771, 8.945, 11.755], [4.503, 0.938, 12.604], [6.431, 10.25, 14.187], [8.996, 1.141, 9.268], [2.65, 5.409, 5.474], [6.499, 6.269, 8.443], [6.101, 3.843, 9.252], [4.184, 0.282, 5.896], [2.167, 3.931, 6.015], [1.383, 5.87, 9.878], [8.343, 9.506, 7.913], [10.048, 2.59, 7.348], [7.662, 6.792, 9.414], [5.849, 2.304, 14.444], [9.527, 10.202, 8.81], [7.775, 5.669, 10.55], [0.786, 3.398, 5.312], [2.231, 4.306, 14.952], [1.424, 7.245, 10.776], [9.785, 9.486, 10.226], [4.221, 7.71, 9.819], [10.244, 3.293, 14.321], [2.064, 4.099, 7.649], [3.225, 8.946, 9.417], [2.7, 7.258, 11.828], [1.741, 9.798, 5.676], [7.351, 4.087, 10.306], [8.673, 8.107, 7.118], [3.147, 9.31, 7.874], [3.086, 5.607, 14.556], [5.403, 8.298, 12.06], [6.742, 8.971, 11.387], [3.262, 2.797, 5.61], [2.335, 5.307, 8.72], [7.138, 8.173, 10.048], [6.296, 0.001, 10.966], [4.78, 0.65, 11.043], [10.288, 2.313, 13.051], [0.245, 10.005, 6.21], [3.781, 2.894, 23.246], [4.817, 2.816, 19.527], [7.624, 2.869, 19.17], [1.34, 2.893, 23.307], [8.673, 1.134, 19.176], [2.489, 4.642, 22.881], [8.989, 8.142, 21.292], [3.341, 9.551, 16.25], [-0.099, 6.392, 21.782], [9.03, 9.898, 23.242], [4.974, 6.534, 19.589], [2.327, 9.927, 19.476], [7.599, 9.887, 19.626], [4.785, 4.897, 17.551], [2.49, 6.292, 19.192], [9.029, 2.897, 23.245], [6.588, 2.895, 23.299], [2.488, 1.142, 22.88], [6.269, 1.145, 21.481], [1.334, 9.841, 15.694], [7.735, 4.644, 22.874], [3.615, 4.647, 19.179], [1.34, 9.891, 23.305], [-0.098, 2.894, 21.776], [8.992, 1.151, 21.289], [0.806, 9.946, 18.006], [3.407, 1.181, 19.159], [4.844, 9.83, 19.724], [9.873, 4.474, 17.349], [10.03, 1.079, 17.694], [2.488, 8.141, 22.882], [4.741, 8.325, 17.475], [0.783, 2.766, 17.64], [5.151, 6.395, 21.772], [6.265, 4.645, 21.482], [7.736, 8.143, 22.874], [9.78, 6.812, 15.393], [8.604, 5.331, 15.826], [3.741, 1.145, 21.295], [6.973, 6.514, 15.686], [6.589, 6.395, 23.298], [3.782, 9.897, 23.252], [8.78, 8.108, 19.226], [3.74, 8.148, 21.295], [3.444, 8.101, 19.217], [7.738, 1.145, 22.872], [1.017, 1.144, 21.491], [-0.096, 9.892, 21.776], [10.062, 6.394, 19.585], [8.767, 4.589, 19.153], [2.069, 1.084, 17.545], [5.151, 2.894, 21.773], [7.418, 4.768, 17.433], [7.585, 6.341, 19.326], [7.288, 8.229, 17.682], [1.015, 4.645, 21.495], [1.342, 6.392, 23.313], [3.784, 6.395, 23.249], [9.913, 8.484, 17.586], [6.59, 9.895, 23.3], [3.478, 8.432, 14.731], [3.868, 0.578, 15.003], [8.986, 4.65, 21.29], [3.738, 4.648, 21.292], [9.03, 6.394, 23.254], [10.128, 9.886, 19.69], [1.017, 8.139, 21.493], [6.16, 9.842, 18.224], [5.15, 9.895, 21.776], [6.193, 6.414, 17.875], [4.627, 0.65, 17.577], [6.267, 8.146, 21.483], [7.933, 1.719, 13.069], [8.162, 8.921, 12.226], [10.174, 2.944, 19.531], [2.331, 3.083, 19.024], [0.687, 4.634, 14.312], [2.2, 8.397, 17.566], [7.346, 0.79, 17.482], [1.57, 0.904, 14.037], [6.04, 2.764, 17.352], [1.345, 7.465, 14.163], [2.734, 3.01, 14.116], [5.077, 6.858, 14.357], [8.445, 8.833, 15.621], [0.075, 9.665, 12.911], [2.025, 4.154, 16.568], [0.869, 6.405, 17.493], [4.612, 3.605, 12.692]]}, "run_times": ["melt and quench of 2 cells with the learned potential PET-MAD, 64 runs (161 atoms): 2,054 to 5,359 s each on 4 vCPUs (AMD EPYC, Intel Xeon).", "r²SCAN relaxation, 128 runs (161 atoms): 134 to 1,491 s each on 16 vCPUs (AMD EPYC, Intel Xeon).", "HSE06 single point, 4 runs (161 atoms): 350 to 534 s each on 16 vCPUs (AMD EPYC)."]}